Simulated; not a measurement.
{"material": "amorphous SiO₂/largely crystalline HfO₂ with an oxide layer of 75% Zr and 25% Ce", "family": "dipole layers between amorphous silica and largely crystalline hafnia", "design": {"dopant": "Ce", "codopant": "Zr", "share": 75}, "added_cations_1e14_per_cm2": {"Ce": 1.81, "Zr": 5.44}, "method": "Learned potentials made this structure. NEP89 quenched the two films, and PET-MAD relaxed them, and then, with every mass set to 25 u, melted the middle of the stack at 5000 K, held it at 3200 K for 4.5 ps, cooled it to 1400 K in 9 ps and then to 100 K, and relaxed it. r²SCAN at 500 eV (PAW, Γ point, dipole correction) then relaxed it for up to 12 steps, towards 0.12 eV/Å. Atoms tagged 0 stayed where the potentials put them, and those tagged 2 moved as one body. The undoped stacks' and crystalline oxides' values were calculated beforehand in the DFT code, with the same PAW files. A threshold shift is the vacuum step of a blank, which is the same stack with a layer of HfO₂, less this stack's.", "check_against_measurements": "This method missed its check: for six elements, differences between mean shifts were 0.32 V off, where 0.25 was allowed and predicting no change gives 0.44. That supports a large change's direction, and not its size. The other quantities are unchecked. No measured shift was compared for Ce. No measured shift was compared for Zr.", "limits": "There is no silicon channel, gate metal or fixed charge, and the layer was put at the interface by hand. The potentials have no explicit long-range electrostatics. PET-MAD's energies favour large dipoles more than r²SCAN's do, so it probably exaggerates differences between layers. The slab's free faces can set its gap. The melt's height is fixed by an assumed volume for each oxide, which the added thickness mostly repeats.", "note": "This is one small glass. Its step scatters from glass to glass by 0.6 to 1.2 V, depending on the layer, so only the mean of many is a prediction. A state's shares are as the DFT code divides it among the atoms, and another division would give other shares.", "zero_of_the_shifts": "The blank only adds HfO₂ to HfO₂, which should shift nothing, yet its vacuum step lies 0.26 ± 0.05 V from that of the stack with no layer, for an unknown cause. So the zero of these shifts is unsure by about that much, and those from the blank were mostly more negative than the measured ones.", "threshold_shift_of_all_cells_V": {"mean": -0.289, "standard_error": 0.06, "cells": 124, "mean_from_the_stack_with_no_layer": -0.02}, "r2SCAN": {"vacuum_step_hafnia_less_silica_eV": -1.585, "slab_gap_eV": 1.487, "highest_filled_state_shares": {"O": 0.95, "Si": 0.02, "Hf": 0.01, "Zr": 0.01, "Ce": 0.01}, "lowest_empty_state_shares": {"O": 0.03, "Si": 0.0, "Hf": 0.0, "Zr": 0.0, "Ce": 0.97}, "threshold_shift_V": 0.818, "largest_force_left_eV_per_angstrom": 0.059, "dopants": {"Ce": {"effective_coordination_number": 4.13, "oxygen_bond_angstrom": 2.172, "share_of_its_oxygens_on_Si": 0.4, "share_of_its_oxygens_on_Hf": 0.5}, "Zr": {"effective_coordination_number": 5.97, "oxygen_bond_angstrom": 2.112, "share_of_its_oxygens_on_Si": 0.07, "share_of_its_oxygens_on_Hf": 0.86}}, "Si_O_Si_bridges": 45, "oxygens_on_one_Si": 6, "O_O_bonds": 0}, "structure_from_the_learned_potentials": {"cell_angstrom": [10.5, 10.5, 29.0], "elements": "O Si Si O O Si Si O O Si O O O O O O Si Si O O O O O Si O O O O O Si O O Si Si Si O O O O O Si O Si O O Si O Si O O O O O O Si Si Si O Si O Si O O O O O Si Si Si O O O O O Hf O O O O O Hf O Hf O Hf O O O O Hf O O O O O Hf O Hf Hf O Hf O O Hf Hf O O O O Hf O O Hf O O Hf Hf O Hf Hf O Hf Hf O O O Hf O O O O Hf O Hf O O Hf Hf O O O O O O O O O O Zr O O Ce Zr O O O O Zr Zr O O Zr O O O O Zr Ce", "tags": "100010010110110111110011000011111010011100101100100110011100101100100111222212212121221211222221122221211212112212211212111111212112211222111111111111111111111111111111", "positions_angstrom": [[1.093, 3.783, 10.483], [0.858, 0.258, 6.389], [0.683, 7.931, 6.042], [0.767, 7.976, 7.672], [7.774, 1.888, 13.195], [5.648, 7.048, 6.296], [1.409, 3.101, 6.454], [4.373, 5.966, 12.276], [6.904, 7.275, 5.244], [3.393, 1.406, 11.775], [2.647, 1.326, 15.961], [8.52, 2.298, 7.917], [4.664, 1.775, 12.687], [6.87, 10.194, 11.859], [2.857, 6.079, 7.761], [3.566, 10.258, 11.626], [2.764, 6.192, 11.998], [7.754, 1.062, 11.807], [9.08, 7.279, 15.206], [2.195, 8.81, 9.734], [10.346, 3.455, 6.196], [1.143, 9.414, 5.508], [2.173, 2.191, 12.625], [10.107, 9.683, 11.368], [4.306, 6.373, 5.64], [8.108, 4.556, 6.695], [7.948, 8.412, 7.328], [8.141, 2.042, 5.444], [9.27, 0.539, 11.547], [7.909, 2.802, 9.354], [8.02, 8.016, 10.666], [2.394, 6.115, 10.426], [5.475, 6.453, 11.169], [8.178, 8.204, 5.708], [6.715, 8.981, 10.831], [1.36, 10.481, 7.912], [1.685, 6.778, 5.514], [2.95, 1.835, 10.246], [6.353, 9.469, 9.328], [1.13, 10.103, 11.702], [8.206, 0.493, 5.997], [6.148, 6.028, 7.444], [10.147, 4.189, 11.123], [6.993, 0.261, 7.092], [2.647, 7.026, 14.805], [2.397, 9.205, 11.295], [1.627, 2.932, 8.041], [8.802, 3.104, 6.52], [10.131, 9.335, 9.744], [5.395, 8.51, 7.025], [6.852, 3.969, 8.946], [9.685, 5.795, 11.128], [4.838, 6.305, 9.685], [9.749, 0.4, 6.512], [2.838, 5.842, 6.167], [2.239, 3.109, 9.538], [8.307, 6.422, 10.521], [6.949, 5.784, 11.234], [6.639, 9.308, 7.761], [1.596, 1.596, 5.821], [2.147, 3.501, 13.588], [2.412, 4.269, 5.882], [5.564, 8.044, 11.482], [7.26, 1.772, 10.404], [9.667, 7.594, 5.518], [8.064, 9.692, 5.002], [3.408, 5.69, 9.227], [0.899, 9.18, 8.763], [7.376, 5.182, 8.013], [8.336, 6.092, 8.933], [8.997, 10.02, 18.327], [3.51, 4.094, 9.325], [4.658, 6.579, 22.186], [4.328, 8.328, 23.997], [3.18, 10.079, 23.571], [7.137, 4.829, 23.951], [8.656, 4.912, 20.026], [9.582, 8.332, 23.994], [7.18, 10.082, 21.991], [9.05, 6.554, 17.971], [0.516, 1.329, 22.465], [1.081, 2.966, 18.228], [5.773, 4.828, 22.472], [6.071, 8.225, 20.234], [3.183, 3.079, 23.569], [1.885, 4.834, 23.947], [1.058, 5.044, 16.739], [7.186, 6.573, 21.989], [3.434, 3.385, 14.603], [7.524, 10.025, 19.831], [4.656, 3.079, 22.178], [4.654, 10.082, 22.186], [9.907, 6.583, 22.181], [1.884, 1.329, 23.937], [9.581, 4.834, 23.997], [2.268, 10.199, 19.91], [1.134, 6.708, 18.554], [8.436, 6.579, 23.574], [5.771, 1.331, 22.476], [9.579, 1.325, 23.993], [8.434, 3.08, 23.579], [6.065, 4.909, 20.312], [1.93, 3.083, 21.985], [4.832, 4.76, 18.512], [7.7, 6.259, 16.17], [7.186, 3.08, 21.993], [3.412, 1.372, 20.144], [9.906, 3.083, 22.189], [8.617, 8.204, 19.967], [2.286, 3.004, 19.901], [9.9, 10.079, 22.176], [7.14, 8.329, 23.943], [7.471, 6.518, 19.783], [1.93, 10.076, 21.984], [1.935, 6.579, 21.984], [7.528, 3.141, 19.86], [4.756, 8.538, 18.6], [4.325, 1.334, 23.997], [4.495, 7.942, 14.764], [3.183, 6.578, 23.572], [3.621, 2.968, 18.167], [2.357, 3.449, 16.474], [2.414, 6.598, 20.046], [6.424, 6.22, 17.994], [0.846, 4.773, 20.273], [0.765, 9.816, 14.393], [0.521, 4.833, 22.47], [0.981, 3.346, 14.73], [1.887, 8.331, 23.941], [0.884, 8.319, 16.595], [0.789, 8.453, 20.322], [8.434, 10.078, 23.573], [7.137, 1.333, 23.952], [10.2, 8.357, 18.586], [3.356, 8.456, 20.153], [4.327, 4.825, 23.992], [0.52, 8.333, 22.466], [5.769, 8.33, 22.473], [6.192, 6.998, 15.12], [6.176, 3.187, 18.39], [3.396, 4.74, 20.03], [0.806, 1.367, 20.307], [5.397, 1.514, 16.371], [6.098, 1.305, 20.241], [4.088, 8.127, 16.657], [4.419, 9.851, 14.444], [9.021, 3.178, 18.312], [2.033, 5.009, 12.851], [1.18, 10.466, 16.184], [2.441, 7.816, 12.268], [9.13, 3.484, 10.118], [9.216, 2.921, 14.492], [10.268, 4.818, 18.524], [8.22, 4.461, 15.531], [3.655, 10.195, 18.326], [10.192, 1.259, 16.4], [6.21, 10.001, 18.311], [5.007, 1.331, 18.411], [10.012, 1.361, 18.554], [3.815, 6.657, 18.563], [3.677, 5.001, 16.727], [2.411, 6.686, 16.8], [9.94, 3.703, 12.643], [0.986, 10.215, 18.314], [9.81, 8.475, 12.398], [8.566, 1.341, 20.027], [4.386, 1.325, 14.746], [0.288, 7.839, 14.209]]}, "structure_after_r2SCAN": {"cell_angstrom": [10.5, 10.5, 29.0], "elements": "O Si Si O O Si Si O O Si O O O O O O Si Si O O O O O Si O O O O O Si O O Si Si Si O O O O O Si O Si O O Si O Si O O O O O O Si Si Si O Si O Si O O O O O Si Si Si O O O O O Hf O O O O O Hf O Hf O Hf O O O O Hf O O O O O Hf O Hf Hf O Hf O O Hf Hf O O O O Hf O O Hf O O Hf Hf O Hf Hf O Hf Hf O O O Hf O O O O Hf O Hf O O Hf Hf O O O O O O O O O O Zr O O Ce Zr O O O O Zr Zr O O Zr O O O O Zr Ce", "tags": "100010010110110111110011000011111010011100101100100110011100101100100111222212212121221211222221122221211212112212211212111111212112211222111111111111111111111111111111", "positions_angstrom": [[1.122, 3.84, 10.456], [0.858, 0.258, 6.389], [0.683, 7.931, 6.042], [0.767, 7.976, 7.672], [7.799, 1.933, 13.198], [5.648, 7.048, 6.296], [1.409, 3.101, 6.454], [4.362, 6.001, 12.235], [6.904, 7.275, 5.244], [3.456, 1.492, 11.689], [2.771, 1.606, 15.823], [8.52, 2.298, 7.917], [4.763, 1.926, 12.514], [6.938, 10.208, 11.866], [2.857, 6.079, 7.761], [3.621, 10.342, 11.571], [2.773, 6.305, 11.947], [7.774, 1.107, 11.806], [9.114, 7.656, 15.151], [2.219, 8.84, 9.696], [10.346, 3.455, 6.196], [1.143, 9.414, 5.508], [2.264, 2.288, 12.581], [10.15, 9.797, 11.316], [4.306, 6.373, 5.64], [8.108, 4.556, 6.695], [7.948, 8.412, 7.328], [8.141, 2.042, 5.444], [9.304, 0.642, 11.515], [7.917, 2.814, 9.347], [8.034, 8.023, 10.663], [2.402, 6.193, 10.384], [5.492, 6.483, 11.163], [8.178, 8.204, 5.708], [6.746, 9.0, 10.836], [1.36, 10.481, 7.912], [1.685, 6.778, 5.514], [2.96, 1.866, 10.179], [6.36, 9.469, 9.334], [1.179, 10.227, 11.597], [8.206, 0.493, 5.997], [6.148, 6.028, 7.444], [10.168, 4.222, 11.074], [6.993, 0.261, 7.092], [2.762, 7.315, 14.65], [2.44, 9.308, 11.225], [1.627, 2.932, 8.041], [8.802, 3.104, 6.52], [10.125, 9.378, 9.72], [5.395, 8.51, 7.025], [6.852, 3.969, 8.946], [9.696, 5.817, 11.109], [4.86, 6.366, 9.674], [9.749, 0.4, 6.512], [2.838, 5.842, 6.167], [2.257, 3.156, 9.507], [8.31, 6.433, 10.513], [6.957, 5.795, 11.238], [6.639, 9.308, 7.761], [1.596, 1.596, 5.821], [2.182, 3.644, 13.48], [2.412, 4.269, 5.882], [5.593, 8.073, 11.518], [7.263, 1.803, 10.41], [9.667, 7.594, 5.518], [8.064, 9.692, 5.002], [3.432, 5.736, 9.218], [0.899, 9.18, 8.763], [7.376, 5.182, 8.013], [8.334, 6.094, 8.93], [9.133, 10.343, 18.138], [3.534, 4.141, 9.336], [4.822, 6.921, 21.977], [4.492, 8.67, 23.788], [3.343, 10.421, 23.362], [7.301, 5.171, 23.741], [8.803, 5.231, 19.826], [9.745, 8.674, 23.785], [7.343, 10.424, 21.782], [9.17, 6.865, 17.806], [0.68, 1.671, 22.255], [1.202, 3.292, 18.025], [5.936, 5.17, 22.263], [6.228, 8.556, 20.024], [3.346, 3.421, 23.359], [2.048, 5.176, 23.738], [1.186, 5.37, 16.512], [7.349, 6.915, 21.78], [3.517, 3.644, 14.432], [7.671, 10.355, 19.629], [4.819, 3.421, 21.969], [4.818, 10.424, 21.977], [10.071, 6.925, 21.972], [2.047, 1.671, 23.728], [9.744, 5.176, 23.788], [2.419, 10.521, 19.696], [1.265, 7.017, 18.359], [8.599, 6.921, 23.365], [5.934, 1.673, 22.266], [9.742, 1.667, 23.783], [8.598, 3.422, 23.37], [6.214, 5.252, 20.101], [2.094, 3.425, 21.775], [4.962, 5.08, 18.331], [7.762, 6.535, 15.986], [7.35, 3.422, 21.784], [3.563, 1.694, 19.938], [10.07, 3.425, 21.98], [8.773, 8.534, 19.78], [2.427, 3.324, 19.701], [10.064, 10.421, 21.967], [7.303, 8.671, 23.734], [7.624, 6.85, 19.582], [2.094, 10.418, 21.774], [2.098, 6.921, 21.775], [7.666, 3.467, 19.649], [4.902, 8.86, 18.398], [4.488, 1.676, 23.787], [4.596, 8.216, 14.554], [3.346, 6.92, 23.363], [3.751, 3.289, 17.977], [2.476, 3.761, 16.314], [2.558, 6.927, 19.845], [6.544, 6.561, 17.791], [0.988, 5.096, 20.066], [0.818, 10.087, 14.232], [0.685, 5.175, 22.26], [1.05, 3.486, 14.646], [2.051, 8.673, 23.732], [1.013, 8.622, 16.416], [0.945, 8.791, 20.105], [8.598, 10.42, 23.364], [7.3, 1.675, 23.742], [10.33, 8.671, 18.393], [3.51, 8.785, 19.95], [4.491, 5.167, 23.782], [0.684, 8.675, 22.257], [5.932, 8.672, 22.263], [6.28, 7.232, 14.88], [6.31, 3.519, 18.186], [3.537, 5.059, 19.841], [0.956, 1.7, 20.101], [5.558, 1.826, 16.187], [6.254, 1.648, 20.032], [4.258, 8.397, 16.458], [4.474, 10.135, 14.321], [9.144, 3.498, 18.087], [1.986, 5.155, 12.786], [1.292, 10.766, 15.987], [2.493, 7.933, 12.189], [9.151, 3.506, 10.083], [9.263, 3.033, 14.472], [10.391, 5.145, 18.331], [8.354, 4.755, 15.336], [3.796, 10.507, 18.11], [10.266, 1.543, 16.206], [6.351, 10.33, 18.118], [5.144, 1.65, 18.215], [10.149, 1.685, 18.371], [3.957, 6.975, 18.38], [3.811, 5.308, 16.539], [2.567, 6.981, 16.636], [9.984, 3.7, 12.586], [1.119, 10.549, 18.104], [9.865, 8.592, 12.341], [8.719, 1.675, 19.832], [4.499, 1.603, 14.595], [0.372, 8.069, 14.148]]}, "run_times": ["melt and quench of 2 cells with the learned potential PET-MAD, 64 runs (168 atoms): 2,177 to 7,781 s each on 4 vCPUs (AMD EPYC, Intel Xeon).", "r²SCAN relaxation, 128 runs (168 atoms): 385 to 3,536 s each on 16 vCPUs (AMD EPYC, Intel Xeon).", "HSE06 single point, 4 runs (168 atoms): 550 to 2,776 s each on 16 vCPUs (AMD EPYC, Intel Xeon)."]}